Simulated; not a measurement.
{"formula": "CaAl4O7", "space_group": "C2/c", "property": "relaxed structure and ground state", "method": {"name": "r²SCAN", "program": "ABINIT 10.8.3", "in_general": "The crystal is relaxed with density functional theory in ABINIT, a plane-wave PAW code, using r²SCAN, a meta-GGA functional, with spin. DFT starts from a learned potential's guess (PET-MAD or PET-OMat) where that lies near the starting structure, and from the starting structure too where the guess goes far. A few collinear magnetic orders are tried wherever a moment survives, and the relaxation keeps the starting symmetry unless such an order lowers it. All this is at 0 K, for perfectly ordered crystals, without zero-point energy, spin–orbit coupling, a Hubbard U or long-range dispersion forces. ABINIT's PAW files are the JTH set, which was made with PBE.", "caveats": ["With this program's PAW files, the formation energies of some oxides, nitrides and fluorides lay 0.04 to 0.07 eV per atom from another program's in tests."]}, "structure": {"cell": {"a": 12.842, "b": 8.874, "c": 5.452, "beta": 106.35}, "sites": [["Ca", "4e", 0, 0.1951, 0.25], ["Al", "8f", 0.1207, 0.4403, 0.7457], ["Al", "8f", 0.1629, 0.086, 0.8039], ["O", "4e", 0, 0.4684, 0.25], ["O", "8f", 0.1153, 0.054, 0.0701], ["O", "8f", 0.1185, 0.2548, 0.6488], ["O", "8f", 0.1931, 0.4436, 0.0816]], "relaxed_in": "r²SCAN", "starting_structure": "a measured one from the Crystallography Open Database", "before_relaxation": {"space_group": "C2/c", "cell": {"a": 12.886, "b": 8.883, "c": 5.442, "beta": 106.9}, "sites": [["Ca", "4e", 0, 0.1894, 0.25], ["Al", "8f", 0.1212, 0.4414, 0.7419], ["Al", "8f", 0.163, 0.0854, 0.8076], ["O", "4e", 0, 0.4714, 0.25], ["O", "8f", 0.1155, 0.0514, 0.0653], ["O", "8f", 0.1183, 0.2535, 0.6483], ["O", "8f", 0.1952, 0.443, 0.0829]]}}, "values": {"volume_Å3_per_atom": 12.42, "density_g_per_cm3": 2.9, "formation_energy_eV_per_atom": -3.304, "band_gap_eV": 4.76, "least_direct_gap_eV": 4.76, "magnetic_order": "none"}, "measured": ["Measured at 295 K: a = 12.886 Å, b = 8.883 Å, c = 5.442 Å and β = 106.90° (Personal communication to COD, 2012; COD 3500014). The relaxed volume is the same. In the measured cell, the relaxed fractional coordinates put every atom within 0.06 Å of its measured place."], "notes_on_the_results": {"notes": ["Relaxed CaAl₄O₇: space group C2/c, 24 atoms in the primitive cell, 12.42 Å³ per atom, 2.90 g/cm³", "Neighbours: Ca has 7 O (5 at 2.34 to 2.43 and 2 at 2.94 Å). Al1 and Al2 have 4 O at 1.73 to 1.81 Å [AlO₄ tetrahedron, angles 101 to 120°]. O1 and O3 have 2 Al at 1.73 to 1.76 Å (125 to 134° apart) and 1 Ca at 2.34 to 2.43 Å. O2 has 2 Al at 1.75 and 1.76 Å (126° apart) and 2 Ca at 2.35 and 2.94 Å. O4 has 3 Al (1 at 1.79, 1 at 1.80 and 1 at 1.81 Å). The shortest Al–Al distance is 2.92 Å and Ca–Al 3.22 Å.", "Formation energy: −3.304 eV per atom, from fcc Ca (space group Fm-3m), fcc Al (space group Fm-3m) and O₂ molecules.", "Magnetism: no moments survive from a start with parallel spins.", "Band gap (r²SCAN): 4.76 eV, direct, at Γ."]}, "run_times": {"this_calculation": ["ABINIT, r²SCAN single point, 2 runs (24 atoms): 4.5 min (24 k-points, spin-polarised, light settings) and 5.9 min (75 k-points) on 16 vCPUs (AMD EPYC).", "The learned potential PET-OMat, finite-difference Hessian to precondition DFT's relaxation (24 atoms): 13 s on 4 vCPUs (AMD EPYC).", "ABINIT, r²SCAN relaxation (24 atoms, 24 k-points, 2 steps): 4.8 min on 16 vCPUs (AMD EPYC).", "ABINIT, r²SCAN single point with band energies (24 atoms, 36 k-points, bands at 83 k-points): 9.8 min on 16 vCPUs (AMD EPYC).", "Together these used 6.7 vCPU-hours."]}}